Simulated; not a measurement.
{"formula": "Na3SnSiO4(BO3)", "space_group": "P2_1/m", "property": "relaxed structure and formation energy", "method": {"name": "r²SCAN", "program": "dft", "known_error": "On oxides and halides in our tests, it missed measured formation enthalpies by 0.07 eV per atom and volumes by 1% on average. Its competing phases and elements may have used any of our builds. Put on one zero, their energies agreed within 0.13 meV per atom in nine of ten, but about one magnetic run in fifty ended in another state."}, "notes": ["A learned potential took the relaxation's first steps, and DFT finished it. No distortion of lower symmetry was looked for, except any that an order of spins or orbitals brings, so the crystal may be unstable against one.", "The values with spin–orbit coupling rest on a further run, with no atom moved. All the others leave it out.", "The hull is built from a list of measured and predicted phases of these elements, in the same method. Most of those were relaxed by a learned potential and then loosely by DFT, which in a few left the potential's cell as it was.", "A label such as Na1 counts that element's sites, in the structure's order.", "Our list of phases has no other structure of this formula, so none was compared.", "The relaxed crystal is itself among the listed phases, one from the Materials Project.", "The gap in r²SCAN is typically 20 to 30% too narrow, by our tests."], "structure": {"cell": {"a": 5.281, "b": 6.677, "c": 8.987, "beta": 91.56}, "sites": [["Na", "2e", 0.2337, 0.25, 0.0803], ["Na", "4f", 0.2538, 0.5065, 0.7509], ["Sn", "2e", 0.7831, 0.25, 0.6603], ["Si", "2e", 0.2837, 0.25, 0.4243], ["B", "2e", 0.7214, 0.25, 0.9394], ["O", "2e", 0.1394, 0.25, 0.5811], ["O", "2e", 0.5239, 0.25, 0.8298], ["O", "2e", 0.591, 0.25, 0.4613], ["O", "2e", 0.6814, 0.25, 0.0851], ["O", "2e", 0.9599, 0.25, 0.8746], ["O", "4f", 0.2087, 0.0579, 0.3211]], "relaxed_in": "r²SCAN", "before_relaxation": {"source": "a calculated one from the Materials Project", "space_group": "P2_1/m", "cell": {"a": 5.374, "b": 6.762, "c": 9.117, "beta": 91.94}, "sites": [["Na", "2e", 0.2389, 0.25, 0.0808], ["Na", "4f", 0.2545, 0.5063, 0.7525], ["Sn", "2e", 0.7834, 0.25, 0.6598], ["Si", "2e", 0.2807, 0.25, 0.4255], ["B", "2e", 0.7247, 0.25, 0.9384], ["O", "2e", 0.1379, 0.25, 0.5815], ["O", "2e", 0.528, 0.25, 0.8291], ["O", "2e", 0.5859, 0.25, 0.4624], ["O", "2e", 0.6844, 0.25, 0.0828], ["O", "2e", 0.9611, 0.25, 0.8751], ["O", "4f", 0.2061, 0.059, 0.3214]]}}, "values": {"formation_energy_eV_per_atom": -2.364, "energy_above_hull_meV_per_atom": 0, "cohesive_energy_eV_per_atom": 5.23, "band_gap_eV": 3.81, "gap_is_direct": true, "least_direct_gap_eV": 3.81, "density_g_per_cm3": 3.55, "volume_Å3_per_atom": 12.18, "magnetic_order": "none", "formation_energy_with_spin_orbit_eV_per_atom": -2.363, "band_gap_with_spin_orbit_eV": 3.81, "least_direct_gap_with_spin_orbit_eV": 3.81, "dimensions_of_bonding": 3, "is_polar": false, "nearest_neighbours_Å": {"B–O": 1.33, "Si–O": 1.62, "Sn–O": 2.03, "Na–O": 2.21}, "neighbours": {"Na1": "6 O at 2.32 to 2.92 Å", "Na2": "7 O at 2.21 to 2.95 Å", "Sn": "6 O at 2.03 to 2.12 Å [SnO₆ octahedron, angles 67 to 109°]", "Si": "4 O (1 at 1.62, 2 at 1.63 and 1 at 1.65 Å) [SiO₄ tetrahedron, angles 104 to 113°]", "B": "3 O (1 at 1.33, 1 at 1.40 and 1 at 1.41 Å)", "O1": "1 Si at 1.62 Å, 1 Sn at 2.03 Å (Si–O–Sn 140°) and 2 Na at 2.36 Å", "O2": "1 B at 1.41 Å, 1 Sn at 2.08 Å (B–O–Sn 91°) and 3 Na (2 at 2.33 and 1 at 2.76 Å)", "O3": "1 Si at 1.65 Å, 1 Sn at 2.03 Å (Si–O–Sn 130°) and 2 Na at 2.65 Å", "O4": "1 B at 1.33 Å and 4 Na (2 at 2.21, 1 at 2.36 and 1 at 2.92 Å)", "O5": "1 B at 1.40 Å, 1 Sn at 2.12 Å and 3 Na (1 at 2.32 and 2 at 2.58 Å)", "O6": "1 Si at 1.63 Å, 1 Sn at 2.06 Å (Si–O–Sn 137°) and 3 Na (1 at 2.52, 1 at 2.53 and 1 at 2.95 Å)"}, "shortest_distances_of_other_pairs_Å": {"Na–B": 2.9, "Na–Si": 3.1, "Na–Sn": 3.11, "Na–Na": 3.25, "Sn–Si": 3.34}, "lowest_mixture_of_other_formulas": [{"formula": "Na8SnSi6O18", "space_group": "R-3m", "share_of_atoms": 0.423, "formation_energy_eV_per_atom": -2.603, "structure_is_from": "the Materials Project"}, {"formula": "NaBO2", "space_group": "R-3c", "share_of_atoms": 0.308, "formation_energy_eV_per_atom": -2.435, "structure_is_from": "the Materials Project"}, {"formula": "Na2SnO3", "space_group": "C2/m", "share_of_atoms": 0.154, "formation_energy_eV_per_atom": -1.925, "structure_is_from": "the Materials Project"}, {"formula": "SnO2", "space_group": "P4_2/mnm", "share_of_atoms": 0.115, "formation_energy_eV_per_atom": -1.869, "structure_is_from": "the Materials Project"}], "energy_above_that_mixture_meV_per_atom": -2}, "notes_on_the_results": {"notes": ["Through its 6 O, Na1 shares edges with 6 Na, 1 Si and 2 B, and corners with 2 Na (Na–O–Na 178°) and 4 Sn. Through its 7 O, Na2 shares faces with 1 Na and 1 Sn, edges with 4 Na, 1 Sn and 1 Si, and corners with 2 Na, 1 Sn, 2 Si and 3 B. Through its 6 O, Sn shares faces with 2 Na, edges with 2 Na and 1 B, and corners with 6 Na and 4 Si. Through its 4 O, Si shares edges with 3 Na, and corners with 4 Na and 4 Sn. Through its 3 O, B shares edges with 2 Na and 1 Sn, and corners with 6 Na.", "The formation energy is relative to bcc Na, grey Sn, diamond Si, α-rhombohedral B and O₂ molecules.", "No moments survive from a start with parallel spins.", "The band gap is direct, at Γ."]}, "run_times": {"relaxation_and_ground_state": ["The learned potential PET-MAD, first guess at the structure, which DFT may not use (26 atoms): 22 s on 4 vCPUs (Intel Xeon).", "r²SCAN single point, 2 runs (26 atoms): 8 s (36 k-points, spin-polarised) and 14 s (120 k-points) on 16 vCPUs (Intel Xeon).", "r²SCAN single point (26 atoms, 24 k-points): 15 s on 4 vCPUs (Intel Xeon).", "r²SCAN relaxation (26 atoms, 36 k-points, 5 steps): 7 s on 16 vCPUs (Intel Xeon).", "r²SCAN single point with band energies (26 atoms, 36 k-points, bands at 93 k-points): 15 s on 16 vCPUs (Intel Xeon).", "r²SCAN single point with band energies (26 atoms, 36 k-points, bands at 5 k-points): 11 s on 4 vCPUs (Intel Xeon).", "r²SCAN+SOC single point with band energies (26 atoms, 24 k-points, bands at 12 k-points): 16 s on 16 vCPUs (Intel Xeon).", "Together these used 19 vCPU-minutes."]}}